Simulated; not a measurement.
{"formula": "RbPbIBr2", "space_group": "P4/mbm", "property": "refractive index and optical absorption", "method": {"name": "r²SCAN with spin–orbit coupling, by independent particles, with the shift that would give HSE06's gap without the coupling, and without excitons, local fields or phonons", "program": "dft", "known_error": "In our tests it missed 15 measured gaps of compounds of Tl, Pb or Bi by 0.4 eV on average, mostly too low, and eight refractive indices were 4% too high."}, "notes": ["Each transition is smeared by 0.1 eV, which limits how well an onset is placed.", "If this is a halide perovskite, its gap with the coupling is far too narrow: in our tests by 0.5 eV with germanium, and in static cubic cells by 1.1 to 2.1 with tin and 1.5 with lead.", "The remaining notes are on the crystal's structure and ground state.", "Without spin–orbit coupling, the gap in r²SCAN+rVV10 of a compound of Pb, Bi or Po can be far wider than the real one, as it is in PbTe and Bi₂Te₃.", "With spin–orbit coupling a gap in r²SCAN+rVV10 is usually too narrow, so it needn't be nearer the real one than the gap without."], "caution": "Some of these results are doubtful; see the notes after them.", "structure": {"cell": {"a": 7.981, "c": 6.326}, "sites": [["Rb", "2c", 0, 0.5, 0.5], ["Pb", "2a", 0, 0, 0], ["I", "2b", 0, 0, 0.5], ["Br", "4g", 0.1664, 0.6664, 0]], "relaxed_in": "r²SCAN+rVV10", "starting_structure": "a calculated one, made by putting other elements into a structure from the Materials Project or the Crystallography Open Database and relaxing it with the learned potential PET-OMat"}, "values": {"refractive_index_at_long_wavelengths": 2.23, "electronic_permittivity": 4.99, "refractive_index_at_589_nm": 2.54, "refractive_index_at_589_nm_by_polarisation": {"across c": 2.27, "along c": 3.01}, "birefringence_at_long_wavelengths": 0.364, "birefringence_at_589_nm": 0.743, "abbe_number": null, "onset_of_direct_absorption_at_1_per_μm_eV": 1.38, "onset_above_band_gap_eV": 0.08, "onset_of_direct_absorption_at_10_per_μm_eV": 2.41, "direct_absorption_at_589_nm_per_μm": 3.8, "efficiency_of_an_ideal_solar_cell_0.5_μm_thick_by_direct_absorption_percent": 29.6}, "ground_state": {"method": "r²SCAN+rVV10", "program": "dft", "energy_above_hull_meV_per_atom": 41, "magnetic_order": "none"}, "notes_on_the_results": {"notes": ["Every transition is moved up by 0.24 eV, which without the coupling would make the least direct gap 2.14 eV, as in HSE06. The coupling narrows r²SCAN's least direct gap by 0.83 eV, to 1.06 eV, which the shift makes 1.30 eV. It narrows r²SCAN's band gap by 0.83 eV, and the same change turns the 2.14 eV in HSE06 into 1.30 eV.", "Some polarisation reaches 1 per μm at 1.33 eV, and at 1.62 eV all of them do, a spread of 0.29 eV. By axis, it is first reached at 1.62 eV across c and 1.33 eV along c.", "Up to 8 eV, the mean ε₂, smoothed by 0.1 eV, has peaks of 3.4 at 3.0 eV, 4.2 at 4.0 eV and 3.7 at 7.2 eV.", "Light of 589 nm lies above the direct gap, so the index there is the real part of a complex one, which we haven't tested and which can change fast with the wavelength. The mean index rises by 0.1185 from 656 to 486 nm, for an Abbe number of 13.1, which doesn't count, since the crystal absorbs at or near those wavelengths.", "Sunlight (AM1.5G) offers 35.8 mA/cm² above the band gap of 1.30 eV, of which a film 500 nm thick on a mirror, with no reflection at its front, absorbs 32.1. With only the radiative loss of a perfect absorber with that gap, a film's efficiency would be 29.6%.", "Without the coupling, by the same functional and shift, absorption would reach 1 per μm at 2.20 eV, which is 0.06 eV above its band gap of 2.14 eV; the spread between polarisations would be 0.62 eV; the index at 589 nm would be 2.37; a film's efficiency would be 17.9%."]}, "run_times": {"this_property": ["r²SCAN single point, 2 runs (10 atoms): 8 s (24 k-points) and 12 s (96 k-points) on 4 vCPUs (Intel Xeon).", "r²SCAN single point with band energies, 2 runs (10 atoms, 24 k-points): 8 s (bands at 3 k-points) and 13 s (bands at 25 k-points) on 4 vCPUs (Intel Xeon).", "HSE06 single point with band energies (10 atoms, 36 k-points, bands at 2 k-points): 25 s on 16 vCPUs (Intel Xeon).", "r²SCAN+SOC single point with band energies (10 atoms, 24 k-points, with a search for the band edges over many further k-points): 7 s on 16 vCPUs (Intel Xeon).", "r²SCAN+SOC single point with independent-particle optics (10 atoms, 54 k-points, 3,456-point k-mesh for the optics, 244 bands): 5.5 min on 16 vCPUs (AMD EPYC).", "r²SCAN single point with independent-particle optics (10 atoms, 54 k-points, 3,456-point k-mesh for the optics, 122 bands): 2.0 min on 16 vCPUs (Intel Xeon).", "r²SCAN single point with independent-particle optics (10 atoms, 48 k-points, 12-point k-mesh for the optics, 122 bands, k·p interpolation between the k-points): 77 s on 4 vCPUs (Intel Xeon).", "Together these used 2.3 vCPU-hours."]}}